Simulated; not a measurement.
{"series": "Films of Au2Be (space group I4/mmm) with diffuse faces", "what_changes": "the face and the current's direction", "about": "These values are gathered from the members' own records, and the series may have further members that aren't given here. A pair of members is compared in the methods that have both. The methods disagree on it if two put it in opposite orders, each by more than any stated margin, and it's otherwise too close to tell if one is within that margin. Signs are counted likewise. A percentage is null where the mean size is within the margin. Agreement between methods doesn't show that they're right.", "quantities": [{"quantity": "the resistivity at 10 nm and 295 K, in µΩ cm", "methods_and_checks": ["Plane-wave PAW DFT, on perfect crystals, each at its functional's own 0 K lattice. Each film or square line is a flawless single crystal at 295 K, with the bulk's bands, and with walls that are assumed to scatter every electron diffusely. Grain boundaries, liners, surface states and confinement are left out, so the narrowest widths only show that model's limit. It's solved in the relaxation-time approximation, in which each state takes the transport time of the nearest patch of the Fermi surface in the bulk's full Boltzmann solution for scattering by phonons. A mean is over 192 evenly spread orientations, as for long grains in series. This model passed its lab check on elemental metals' films. With diffuse faces the main method differed from 16 measured rises in resistivity of thin single-crystal films, of 6 elemental metals and nearly all from one laboratory, by 39% on average (12 too low), where our limit for passing is 50%, and gave about half of the one magnet's. It differed from 12 less certain values by a factor of 1.5 on average. An earlier study of this model missed a stricter limit on more films. Lines are unchecked. No compound has a firm check. The indices count a conventional cell whose a, b and c are 2.90, 2.90 and 10.27 Å."], "members": [{"member": "(001), with the current along [100]", "r²SCAN": 11.9, "PBEsol": 10.5, "RPBE": 12.9, "r²SCAN with spin–orbit coupling": 13.2}, {"member": "(001), with the current at right angles to [100]", "r²SCAN": 11.9, "PBEsol": 10.5, "RPBE": 12.9, "r²SCAN with spin–orbit coupling": 13.2}, {"member": "(100), with the current along [010]", "r²SCAN": 13.1, "PBEsol": 11.6, "RPBE": 14.2, "r²SCAN with spin–orbit coupling": 14.7}, {"member": "(100), with the current at right angles to [010]", "r²SCAN": 12.3, "PBEsol": 11.3, "RPBE": 13.2, "r²SCAN with spin–orbit coupling": 14.5}, {"member": "(110), with the current along [1-10]", "r²SCAN": 12.2, "PBEsol": 10.7, "RPBE": 13.3, "r²SCAN with spin–orbit coupling": 13.7}, {"member": "(110), with the current at right angles to [1-10]", "r²SCAN": 11.4, "PBEsol": 10.4, "RPBE": 12.3, "r²SCAN with spin–orbit coupling": 13.5}, {"member": "(101), with the current along [010]", "r²SCAN": 12.9, "PBEsol": 11.3, "RPBE": 14.0, "r²SCAN with spin–orbit coupling": 14.4}, {"member": "(101), with the current at right angles to [010]", "r²SCAN": 12.0, "PBEsol": 10.8, "RPBE": 13.0, "r²SCAN with spin–orbit coupling": 14.1}, {"member": "(111), with the current along [1-10]", "r²SCAN": 12.4, "PBEsol": 10.9, "RPBE": 13.5, "r²SCAN with spin–orbit coupling": 13.9}, {"member": "(111), with the current at right angles to [1-10]", "r²SCAN": 11.9, "PBEsol": 10.8, "RPBE": 12.9, "r²SCAN with spin–orbit coupling": 14.0}], "agreement": {"margin": 0.1, "all methods": {"on_each_member's_sign": {"agree": 10, "disagree": 0}, "on_each_pair's_order": {"agree": 30, "disagree": 6, "too_close_to_tell": 9}}, "PBEsol against r²SCAN": {"on_each_member's_sign": {"agree": 10, "disagree": 0}, "on_each_pair's_order": {"agree": 30, "disagree": 0, "too_close_to_tell": 15}, "mean_difference": -1.32, "mean_absolute_difference_as_percent_of_the_mean_size": 10.8, "mean_absolute_difference_in_changes_between_members_as_percent_of_their_mean_size": 45.0}, "RPBE against r²SCAN": {"on_each_member's_sign": {"agree": 10, "disagree": 0}, "on_each_pair's_order": {"agree": 37, "disagree": 0, "too_close_to_tell": 8}, "mean_difference": 1.02, "mean_absolute_difference_as_percent_of_the_mean_size": 8.4, "mean_absolute_difference_in_changes_between_members_as_percent_of_their_mean_size": 15.3}, "r²SCAN with spin–orbit coupling against r²SCAN": {"on_each_member's_sign": {"agree": 10, "disagree": 0}, "on_each_pair's_order": {"agree": 30, "disagree": 5, "too_close_to_tell": 10}, "mean_difference": 1.72, "mean_absolute_difference_as_percent_of_the_mean_size": 14.1, "mean_absolute_difference_in_changes_between_members_as_percent_of_their_mean_size": 71.0}}}]}